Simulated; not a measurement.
{"formula": "Ti3Fe2Rh", "space_group": "P4/mmm", "property": "plasma frequency and Fermi velocity", "method": {"name": "r²SCAN", "program": "The DFT code and BoltzTraP2 26.3.1", "known_error": "In our tests on 28 metals, its plasma frequencies missed the measured ones by 13% in the median and were mostly too high, most of all in the magnets Fe and FeSn, at 1.7 and 2.6 times the measured."}, "notes": ["BoltzTraP2 interpolated the bands from 544 irreducible k-points. The sums over the Fermi surface are at 300 K, without spin–orbit coupling. The plasma frequency is Drude's, unscreened. All electrons are taken to have one mean free path λ, which isn't calculated. Correlations that make electrons heavier are left out.", "These are the figures of the magnetic order that is given, and can change much with that order.", "The remaining notes are on the crystal's structure and ground state.", "r²SCAN can give a metal moments that are too large, or that the real one lacks, and can choose the wrong order."], "values": {"plasma_frequency_eV": 4.25, "rms_fermi_velocity_1e5_m_per_s": 4.71, "resistivity_times_mean_free_path_1e-16_ohm_m2": 13.4, "lowest_plasma_frequency_eV": 4.2, "highest_plasma_frequency_eV": 4.36, "resistivity_times_mean_free_path_along_best_axis_1e-16_ohm_m2": 13.3, "resistivity_times_mean_free_path_along_worst_axis_1e-16_ohm_m2": 13.5, "spin_polarisation_of_current_percent": 55}, "structure": {"cell": {"a": 3.006, "c": 9.128}, "sites": [["Ti", "1a", 0, 0, 0], ["Ti", "2g", 0, 0, 0.321], ["Fe", "2h", 0.5, 0.5, 0.1665], ["Rh", "1d", 0.5, 0.5, 0.5]], "relaxed_in": "r²SCAN", "starting_structure": "a calculated one from the Alexandria database"}, "ground_state": {"method": "r²SCAN", "program": "dft", "energy_above_hull_meV_per_atom": 0, "magnetic_order": "ferrimagnetic"}, "notes_on_the_results": {"notes": ["The plasma frequency is 4.20 eV in the ab plane and 4.36 along c, with a root mean square of 4.25.", "The resistivity times λ is 13.3 × 10⁻¹⁶ Ω m² in the ab plane and 13.5 along c, with a harmonic mean of 13.4.", "The mean plasma frequency is 3.74 eV for the majority spin and 2.02 eV for the minority spin, which add in squares. In these sums the two spins have 0.30 and 0.13 states per eV and atom, with root-mean-square velocities of 4.94 and 4.09 × 10⁵ m/s. With one relaxation time, the current's spin polarisation is 55%, in favour of the majority spin."]}, "run_times": {"this_property": ["r²SCAN single point with band energies (6 atoms, 1,024 k-points, bands at 98 k-points, spin-polarised): 24 s on 4 vCPUs (AMD EPYC).", "r²SCAN single point with band energies, 4 runs (6 atoms, 1,024 k-points, spin-polarised): from 13 s (bands at 234 k-points) to 15 s (bands at 320 k-points) on 16 vCPUs (AMD EPYC), summing to 56 s.", "BoltzTraP2, band interpolation and Boltzmann transport, 3 runs (6 atoms, 15 bands): from 10 s (98 irreducible k-points) to 11 s (544 irreducible k-points) on 4 vCPUs (AMD EPYC), summing to 32 s.", "Together these used 19 vCPU-minutes."]}}